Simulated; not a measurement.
{"formula": "LiTl3Ce2S6", "space_group": "C2/m", "property": "effective masses", "method": {"name": "r²SCAN+rVV10 without spin–orbit coupling or phonons, as the bare bands' conductivity masses, averaged over each edge's carriers at 300 K", "program": "The DFT code and BoltzTraP2 26.3.1"}, "notes": ["A carrier's mass is the harmonic mean over directions.", "The distance to the next band is the least at one k-point, among the states within 0.1 eV of the edge.", "A density-of-states mass gives the effective density of states at 300 K, and can lie under the conductivity mass where a band isn't parabolic.", "Spin–orbit coupling on its heavy atoms can change the masses markedly.", "Values are capped at 50 mₑ. A heavier mass is only rough, and the interpolation's noise can make it far too light.", "Coordinates of k are in the reciprocal axes of the conventional cell.", "The remaining notes are on the crystal's structure and ground state.", "r²SCAN leaves the 4f electron of trivalent Ce at the Fermi level, which can make an insulator a metal. A partly filled 4f shell has several states in r²SCAN, and a calculation can end in one that is up to 0.1 eV per atom above the lowest.", "Without spin–orbit coupling, a narrow gap in r²SCAN+rVV10 of a compound of Sb, Te, Hg or Tl can be too wide as well as too narrow."], "caution": "Some of these results are doubtful; see the notes after them.", "values": {"electron_mass_mₑ": "over 50", "electron_masses_by_direction_mₑ": {"along a": "over 50", "along b": "over 50", "normal to the ab plane": "over 50"}, "electron_density_of_states_mass_mₑ": 29, "effective_density_of_conduction_states_at_300_K_per_cm3": 4e+21, "conduction_bottom_at": "Γ", "distance_to_the_next_conduction_band_eV": 0.0, "hole_mass_mₑ": 0.94, "hole_masses_by_direction_mₑ": {"at 3° from the normal to the ab plane": 0.51, "at 3° from a": 1.6, "along b": 1.7}, "hole_density_of_states_mass_mₑ": 1.1, "effective_density_of_valence_states_at_300_K_per_cm3": 2.9e+19, "valence_top_at": "zone-boundary point k = (0, 0, 0.5)", "distance_to_the_next_valence_band_eV": 0.37}, "structure": {"cell": {"a": 6.949, "b": 12.076, "c": 7.702, "beta": 107.17}, "sites": [["Li", "2a", 0, 0, 0], ["Tl", "2d", 0, 0.5, 0.5], ["Tl", "4h", 0, 0.1602, 0.5], ["Ce", "4g", 0, 0.333, 0], ["S", "4i", 0.2755, 0, 0.8056], ["S", "8j", 0.2409, 0.1734, 0.2054]], "relaxed_in": "r²SCAN+rVV10", "starting_structure": "a calculated one from the Alexandria database"}, "ground_state": {"method": "r²SCAN+rVV10", "program": "dft", "energy_above_hull_meV_per_atom": 30, "magnetic_order": "none"}, "notes_on_the_results": {"notes": ["The conduction band comes within 0.02 eV of its bottom at the zone-boundary point k = (0, 0, 0.5) too.", "Electrons, whose edge lies at Γ: 55 mₑ along a, 60 along b and 320 normal to the ab plane, with a harmonic mean of 79. Their band comes within 0.02 eV of that edge at the zone-boundary point k = (0, 0, 0.5), where the gap counts as direct. Their density-of-states mass, with all bands and valleys, is 29.4 mₑ. At the edge's own wavevector, the next band lies 0.04 eV higher. Among the states within 0.1 eV of the edge, that vertical distance falls to zero.", "With spin–orbit coupling the conduction bottom is at a point near k = (0, 0.33, 0), so the electrons' masses may differ from these.", "The conduction band may be cerium's 4f, which r²SCAN misplaces.", "The remaining notes are on the crystal's structure and ground state.", "Its Ce comes out tetravalent, with no moment, which is doubtful in a compound without N, O, F or Cl: in our tests Ce was trivalent in all 30 such compounds that had a gap and a measured structure, though most of their formulas ask for that. So the real crystal, if it exists, may have moments on Ce, and then a narrower gap or none, whatever the method's usual error."], "on_the_method": {"known_error": "We have no test on bands as narrow as its electrons', whose masses depend strongly on the functional, and whose real carriers often hop as small polarons."}}, "run_times": {"this_property": ["r²SCAN+rVV10 single point with band energies, 5 runs (12 atoms, 100 k-points): from 9 s (bands at 287 k-points) to 25 s (bands at 320 k-points) on 16 vCPUs, summing to 78 s.", "BoltzTraP2, band interpolation and Boltzmann transport (12 atoms, 15 bands, 564 irreducible k-points): 7 s on 4 vCPUs (AMD EPYC).", "Together these used 21 vCPU-minutes."]}}